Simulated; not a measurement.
{"formula": "MgHg3Se4", "space_group": "P-43m", "property": "Raman spectrum", "method": {"name": "harmonic modes at Γ, from force constants by displacements in r²SCAN+rVV10, and Born charges and Raman tensors by perturbation theory in r²SCAN, with Placzek's formula for a powder's areas at 532 nm and 300 K, off resonance", "program": "The DFT code, with our own scripts for the modes, their symmetries and their areas", "known_error": "In our tests on 40 insulators, half of 110 measured Raman lines were met within 1.4%, and nine in ten within 7%."}, "notes": ["Strongest means of largest area. Widths aren't calculated, and a narrow line may stand taller.", "Only a few kinds of bond are examined in naming a mode's motion, so it may also stretch others.", "Stability away from Γ wasn't calculated.", "The values leave out spin–orbit coupling.", "The remaining notes are on the crystal's structure and ground state.", "The ground state's two gaps alone don't show whether spin–orbit coupling has inverted the bands."], "caution": "Some of these results are doubtful; see the notes after them.", "structure": {"cell": {"a": 6.089}, "sites": [["Mg", "1a", 0, 0, 0], ["Hg", "3c", 0, 0.5, 0.5], ["Se", "4e", 0.2437, 0.2437, 0.2437]], "relaxed_in": "r²SCAN+rVV10", "starting_structure": "a calculated one, made by putting other elements into a structure from the Materials Project or the Crystallography Open Database and relaxing it with the learned potential PET-OMat"}, "values": {"lines_allowed_by_symmetry": 6, "strongest_line_cm-1": null, "strongest_line_percent_of_area": null, "strongest_line_efficiency_1e-9_per_cm_per_sr": null, "total_efficiency_1e-9_per_cm_per_sr": null, "lines": [{"frequency_cm-1": 31, "symmetry": "T2", "area_percent_of_strongest": null, "kinetic_energy_and_motion": "Hg 62%, Se 29%"}, {"frequency_cm-1": 116, "symmetry": "T2", "area_percent_of_strongest": null, "kinetic_energy_and_motion": "Hg 56%, Se 40%; stretches Hg–Se"}, {"frequency_cm-1": 148, "symmetry": "T2", "area_percent_of_strongest": null, "kinetic_energy_and_motion": "Se 78%, Hg 18%; stretches Hg–Se"}, {"frequency_cm-1": 171, "symmetry": "A1", "area_percent_of_strongest": null, "kinetic_energy_and_motion": "Se 100%"}, {"frequency_cm-1": 171, "symmetry": "E", "area_percent_of_strongest": null, "kinetic_energy_and_motion": "Se 100%; stretches Hg–Se"}, {"frequency_cm-1": 279, "symmetry": "T2", "area_percent_of_strongest": null, "kinetic_energy_and_motion": "Mg 82%, Se 18%; stretches Mg–Se"}], "optical_modes_by_where_symmetry_allows_them": {"Raman": "A1 + E", "Raman and infrared": "4T2", "neither Raman nor infrared": "2T1"}, "mean_electronic_permittivity": null}, "ground_state": {"method": "r²SCAN+rVV10", "program": "dft", "energy_above_hull_meV_per_atom": 37, "magnetic_order": "none"}, "notes_on_the_results": {"notes": ["In r²SCAN+rVV10 the crystal has almost no gap, so any laser would be in resonance.", "In r²SCAN+rVV10 the least direct gap is only 0.29 eV, under our limit of 0.3 eV, below which the response to a field may not be converged.", "In r²SCAN+rVV10 the least direct gap is only 0.29 eV, under our limit of 0.7 eV, below which a response of third order depends strongly on the gap, and may not be converged. So the lines' areas, the permittivity and any longitudinal frequency are unsettled, and nothing that rests on them counts as a value.", "Its lines under 50 cm⁻¹ aren't counted among the strongest, in the shares or in the efficiencies. They lie close to the laser's own line, and their areas go nearly as the inverse square of an unsure frequency. As calculated, and in percent of the strongest line above 50 cm⁻¹, the area is 1050 at 31 cm⁻¹.", "By the unsettled areas, the line of largest area above 50 cm⁻¹, at 116 cm⁻¹ and of symmetry T2, has an efficiency of 3753 × 10⁻⁹ per cm and steradian, and 49% of the area of all the transverse lines above 50 cm⁻¹. Together, they have 7670 × 10⁻⁹ per cm and steradian.", "The line at 171 cm⁻¹ is 67% as strong as the strongest, so the calculation's error could make them change places.", "With a least direct gap of only 0.29 eV in r²SCAN+rVV10, the Raman strengths are rough, and in our test a gap of 1.2 eV gave ZnO the wrong strongest line. They grow fast as a gap narrows, so any error in the gap shows in them, and a laser of 2.33 eV that is near the real gap, or above it, gives other strengths, by resonance.", "The lowest frequency is too near zero to tell whether the crystal would distort, since for such a vibration a real one under 20 cm⁻¹ can't be told from an imaginary one.", "Polar modes are given at their transverse frequencies, with only the Raman area that is scattered within about 15 cm⁻¹ of those. Their longitudinal and oblique waves scatter at other frequencies, up to 289 cm⁻¹, and are left out of the lines, the total and the shares.", "The remaining notes are on the crystal's structure and ground state.", "In r²SCAN+rVV10, a gap as narrow as this crystal's is often half the real one, or less."]}, "run_times": {"this_property": ["r²SCAN+rVV10 finite-difference Γ-point phonons with their ground state, 2 runs (8 atoms): 59 s (256 k-points) and 2.2 min (686 k-points) on 16 vCPUs (AMD EPYC).", "r²SCAN DFPT permittivity and Born charges with their ground state (8 atoms, 256 k-points, further k-points of its own for the field's response): 1.9 min on 4 vCPUs (Intel Xeon 6975P-C).", "r²SCAN DFPT Raman tensors and χ⁽²⁾ with their ground state (8 atoms, 4×4×4 k-mesh, 9×9×9 k-mesh for the density and further k-points of its own for the field's response): 7.5 min on 16 vCPUs (AMD EPYC).", "Together these used 3.0 vCPU-hours."]}}